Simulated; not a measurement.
{"formula": "MoP4O12", "space_group": "P-1", "property": "band gap and magnetic moments under pressure", "method": {"name": "r²SCAN+U (U = 2.7 eV on Mo), from cells of slightly less and more volume with the shape and atoms relaxed, at 0 K", "program": "dft", "known_error": "In our tests of r²SCAN on nine mostly stiff crystals without moments, the gap's dE/d ln V was on average 1.0 eV from the measured one and its dE/dP 7 meV per GPa, though a soft crystal's error per GPa can be many times that, and those tests say nothing of a magnet's slopes."}, "notes": ["The remaining notes are on the crystal's structure and ground state.", "The gap in r²SCAN+U may be too narrow, but a U on Mo or W can also open a gap in a crystal that is really a metal.", "r²SCAN+U can choose the wrong magnetic order, or give one to a crystal that really has none.", "With a U, an order of the d orbitals can distort a crystal far more than it really does."], "caution": "Some of these results are doubtful; see the notes after them.", "structure": {"cell": {"a": 7.295, "b": 7.393, "c": 9.691, "alpha": 107.51, "beta": 99.79, "gamma": 111.21}, "sites": [["Mo", "2i", 0.0571, 0.3028, 0.2497], ["P", "2i", 0.2615, 0.7868, 0.5242], ["P", "2i", 0.2639, 0.2342, 0.9707], ["P", "2i", 0.2799, 0.0045, 0.3145], ["P", "2i", 0.3105, 0.534, 0.8154], ["O", "2i", 0.0956, 0.7378, 0.598], ["O", "2i", 0.1362, 0.5955, 0.8315], ["O", "2i", 0.1517, 0.0007, 0.9033], ["O", "2i", 0.1704, 0.8227, 0.1702], ["O", "2i", 0.2092, 0.3521, 0.1014], ["O", "2i", 0.242, 0.1999, 0.3397], ["O", "2i", 0.2451, 0.9586, 0.4626], ["O", "2i", 0.2487, 0.3169, 0.8401], ["O", "2i", 0.2603, 0.6089, 0.3998], ["O", "2i", 0.3676, 0.5133, 0.6769], ["O", "2i", 0.4753, 0.9169, 0.6546], ["O", "2i", 0.4961, 0.702, 0.9707]], "relaxed_in": "r²SCAN+U (U = 2.7 eV on Mo)", "starting_structure": "a calculated one from the Alexandria database"}, "values": {"gap_slope_with_pressure_meV_per_GPa": 2.1, "gap_slope_with_log_volume_eV": -0.06, "least_direct_gap_slope_with_log_volume_eV": -0.03, "log_moment_slope_with_log_volume": 0.0, "hydrostatic_bulk_modulus_GPa": 30.3}, "ground_state": {"method": "r²SCAN+U", "program": "dft", "energy_above_hull_meV_per_atom": 17, "band_gap_eV": 1.8, "magnetic_order": "antiferromagnetic"}, "notes_on_the_results": {"notes": ["With 2% less and more volume (steps of 0.02 in ln V), and the shape and atoms relaxed, in the same magnetic order, the pressure changes by +0.65 and −0.56 GPa, which is a bulk modulus of 30.3 GPa. Each 1% of volume changes a by 0.21%, b by 0.28% and c by 0.42%, and the angles too.", "The r²SCAN+U gap changes by 0 meV when squeezed and by −2 meV when stretched, so dE/d ln V is −0.06 eV and dE/dP is 2.1 meV per GPa. The two sides differ, so that slope is rough.", "The least direct gap changes by +1 meV when squeezed and by 0 meV when stretched, so its dE/d ln V is −0.03 eV and its dE/dP is 0.9 meV per GPa.", "The integral of the spin density's size, which is 0.13 μB per atom, changes by 0.00% when squeezed and by −0.01% when stretched, so d ln m/d ln V is 0.00.", "A slope of under 1 eV in the volume is within the method's error, so even its sign is unsure.", "The remaining notes are on the crystal's structure and ground state.", "The crystal's relaxation began in space group C2/c with 34 atoms in the primitive cell, and didn't keep that symmetry.", "Another structure of this formula, one from the Materials Project in space group C2/c, lies 6 meV per atom below the crystal."]}, "run_times": {"this_property": ["r²SCAN+U relaxation in a fixed cell, 11 runs (34 atoms, 100 k-points, spin-polarised): from 96 s (2 steps) to 7.0 min (8 steps) on 16 vCPUs (AMD EPYC), summing to 61 min.", "r²SCAN+U single point with band energies, 3 runs (34 atoms, 100 k-points, spin-polarised): from 91 s (bands at 54 k-points) to 1.9 min (bands at 53 k-points) on 16 vCPUs (AMD EPYC), summing to 5.1 min.", "Together these used 18 vCPU-hours."]}}